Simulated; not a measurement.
{"formula": "CsGaI4", "space_group": "I-4", "property": "spin–orbit splittings at the band edges", "method": {"name": "r²SCAN with spin–orbit coupling", "program": "dft", "known_error": "In our tests on 11 semiconductors with no atom heavier than tellurium, r²SCAN's split-off energies were typically 5% under the measured ones (in Carrier and Wei, arXiv:cond-mat/0403409), while its gaps are usually too narrow, and its spin splittings have had only one test against measurement (Sakano et al., arXiv:1205.3005)."}, "notes": ["The bands, and so the gap, were made self-consistent with spin–orbit coupling, with no atom moved.", "Coordinates of k are in the reciprocal axes of the conventional cell.", "The remaining notes are on the crystal's structure and ground state.", "The gap of a halide in r²SCAN+rVV10 is typically 25 to 35% too narrow, by our tests.", "With spin–orbit coupling a gap in r²SCAN+rVV10 is usually too narrow, so it needn't be nearer the real one than the gap without."], "values": {"r²SCAN_gap_without_the_coupling_eV": 2.98, "r²SCAN_gap_with_the_coupling_eV": 2.76, "valence_top_at": "Γ", "conduction_bottom_at": "zone-boundary point k = (1, 0, 0)", "valence_spin_splitting_meV": 0, "valence_spin_splitting_coefficient_α_eV_Å": 0.06, "conduction_spin_splitting_meV": 0, "conduction_spin_splitting_coefficient_α_eV_Å": "under 0.05"}, "structure": {"cell": {"a": 9.185, "c": 6.143}, "sites": [["Cs", "2a", 0, 0, 0], ["Ga", "2c", 0, 0.5, 0.25], ["I", "8g", 0.1125, 0.2984, 0.4839]], "relaxed_in": "r²SCAN+rVV10", "starting_structure": "a calculated one from the Alexandria database"}, "ground_state": {"method": "r²SCAN+rVV10", "program": "dft", "energy_above_hull_meV_per_atom": 0, "magnetic_order": "none"}, "notes_on_the_results": {"notes": ["Without the coupling, neither edge is a threefold level that lies clear of the other bands, so no split-off energy is given.", "Spins at the valence edge: the band's two branches lie within 1 meV of each other. Near Γ they part by 2αk, with a linear coefficient α of 0.06 eV Å across [0 0 1] and next to nothing along it. The spins turn the opposite way to k as k goes round the point, in Dresselhaus's pattern. Their component along any one axis makes up at most 50% of their squared length, with each direction of k weighted by its splitting squared. Rashba's pattern makes up 0% of the spins' squared length, with the same weights.", "Spins at the conduction edge: the band's two branches lie within 1 meV of each other. Near the zone-boundary point k = (1, 0, 0) they have no splitting that is linear in k, or one with a coefficient under 0.05 eV Å. The fit gives about 0.032, which is too small to be resolved here."]}, "run_times": {"this_property": ["r²SCAN single point, 2 runs (6 atoms): 6 s (32 k-points) and 30 s (160 k-points) on 4 vCPUs (Intel Xeon).", "r²SCAN single point with band energies, 2 runs (6 atoms, 32 k-points): 15 s (bands at 29 k-points) and 17 s (bands at 43 k-points) on 4 vCPUs (Intel Xeon).", "r²SCAN+SOC single point with band energies (6 atoms, 32 k-points, with a search for the band edges over many further k-points): 21 s on 16 vCPUs (Intel Xeon).", "Together these used 10 vCPU-minutes."]}}